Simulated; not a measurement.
{"material": "amorphous SiO₂/largely crystalline HfO₂ with an oxide layer of 75% Ba and 25% Eu", "family": "dipole layers between amorphous silica and largely crystalline hafnia", "design": {"dopant": "Eu", "codopant": "Ba", "share": 75}, "added_cations_1e14_per_cm2": {"Ba": 5.44, "Eu": 1.81}, "method": "Learned potentials made this structure. NEP89 quenched the two films, and PET-MAD relaxed them, and then, with every mass set to 25 u, melted the middle of the stack at 5000 K, held it at 3200 K for 4.5 ps, cooled it to 1400 K in 9 ps and then to 100 K, and relaxed it. r²SCAN in VASP at 420 eV (PAW, Γ point, dipole correction) then relaxed it for up to 12 steps, towards 0.12 eV/Å. Atoms tagged 0 stayed where the potentials put them, and those tagged 2 moved as one body. A threshold shift is the vacuum step of a blank, which is the same stack with a layer of HfO₂, less this stack's. The learned potential is poor for open 4f shells, so it melted Y in place of Eu, and only the DFT relaxation tells the two apart. There Eu is trivalent, with its 4f electrons held in the core, so their levels are left out of the gap. Our DFT code has no PAW file of Eu, Gd or Yb with 4f in the core, so VASP calculated these cells. The undoped ones are our DFT code's.", "check_against_measurements": "This method missed its check: for six elements, differences between mean shifts were 0.32 V off, where 0.25 was allowed and predicting no change gives 0.44. That supports a large change's direction, and not its size. The other quantities are unchecked. No measured shift was compared for Ba. No measured shift was compared for Eu.", "limits": "There is no silicon channel, gate metal or fixed charge, and the layer was put at the interface by hand. The potentials have no explicit long-range electrostatics. PET-MAD's energies favour large dipoles more than r²SCAN's do, so it probably exaggerates differences between layers. The slab's free faces can set its gap. The melt's height is fixed by an assumed volume for each oxide, which the added thickness mostly repeats.", "note": "This is one small glass. Its step scatters from glass to glass by 0.6 to 1.2 V, depending on the layer, so only the mean of many is a prediction. A state's shares are of its weight inside VASP's PAW spheres, and another division would give other shares.", "zero_of_the_shifts": "The blank only adds HfO₂ to HfO₂, which should shift nothing, yet its vacuum step lies 0.26 ± 0.05 V from that of the stack with no layer, for an unknown cause. So the zero of these shifts is unsure by about that much, and those from the blank were mostly more negative than the measured ones.", "threshold_shift_of_all_cells_V": {"mean": -1.198, "standard_error": 0.086, "cells": 127, "mean_from_the_stack_with_no_layer": -0.934}, "r2SCAN": {"vacuum_step_hafnia_less_silica_eV": 1.172, "slab_gap_eV": 3.034, "highest_filled_state_shares": {"O": 0.95, "Si": 0.0, "Hf": 0.05, "Ba": 0.0, "Eu": 0.0}, "lowest_empty_state_shares": {"O": 0.51, "Si": 0.46, "Hf": 0.0, "Ba": 0.03, "Eu": 0.0}, "threshold_shift_V": -2.994, "largest_force_left_eV_per_angstrom": 0.097, "dopants": {"Ba": {"effective_coordination_number": 5.25, "oxygen_bond_angstrom": 2.698, "share_of_its_oxygens_on_Si": 0.73, "share_of_its_oxygens_on_Hf": 0.41}, "Eu": {"effective_coordination_number": 5.57, "oxygen_bond_angstrom": 2.305, "share_of_its_oxygens_on_Si": 0.33, "share_of_its_oxygens_on_Hf": 0.75}}, "Si_O_Si_bridges": 41, "oxygens_on_one_Si": 14, "O_O_bonds": 0}, "structure_from_the_learned_potentials": {"cell_angstrom": [10.5, 10.5, 29.0], "elements": "O O Si O O O O O O Si Si Si Si O O Si O Si O O O Si Si O O Si O O Si O O O O Si O Si Si O O Si O O O O O O O O Si O O O Si O O O O Si Si Si Si O Si Si O O O O O Si O O Hf O O Hf O Hf Hf O O O Hf Hf O O Hf O Hf O Hf O O O Hf O Hf O O O O O Hf O O O O O O O O O O O O O O O O Hf O O Hf Hf O O O Hf O O Hf Hf O O O Hf O O Hf Hf O Hf Hf Hf Ba O Eu Ba Ba O Ba O O O Ba O O Ba Eu O O", "tags": "11001001010010001110111011101010100111100110100101100101011000010011101021212121212121112222221211111221222211121111211111121122221122221221212211111111111111111", "positions_angstrom": [[2.168, 2.106, 9.67], [4.302, 8.626, 9.669], [0.344, 5.976, 5.975], [9.718, 9.804, 5.163], [4.067, 3.748, 10.304], [4.152, 6.838, 7.661], [7.251, 0.693, 5.047], [6.086, 0.858, 16.181], [0.529, 8.757, 7.282], [6.768, 1.202, 10.625], [0.458, 9.596, 8.654], [3.5, 6.407, 6.234], [2.744, 2.986, 10.905], [6.832, 5.11, 6.525], [0.654, 3.058, 7.706], [5.507, 4.121, 6.393], [6.909, 10.488, 9.536], [9.206, 8.455, 11.151], [8.255, 5.632, 8.904], [6.113, 8.684, 7.667], [8.311, 6.974, 11.005], [5.46, 3.786, 9.517], [7.766, 5.546, 10.433], [4.323, 5.068, 5.778], [0.12, 7.86, 11.83], [1.305, 8.486, 12.88], [0.25, 6.605, 16.402], [5.189, 3.599, 7.901], [0.719, 2.076, 9.001], [5.562, 2.706, 5.521], [6.197, 5.122, 10.218], [8.28, 10.356, 7.251], [8.221, 2.846, 17.709], [6.818, 10.139, 7.934], [4.544, 0.043, 5.131], [4.537, 0.477, 15.731], [8.618, 4.202, 16.836], [5.655, 1.0, 11.775], [9.708, 9.02, 9.626], [5.759, 1.071, 5.684], [3.595, 9.379, 7.282], [2.676, 6.803, 10.562], [6.427, 2.546, 9.791], [9.48, 6.137, 6.904], [4.458, 0.865, 14.09], [8.721, 3.647, 7.255], [3.735, 7.748, 5.272], [1.763, 9.112, 9.465], [0.486, 8.895, 5.648], [10.116, 2.571, 10.067], [8.612, 4.385, 11.228], [1.92, 6.02, 6.452], [4.563, 8.34, 8.086], [9.904, 2.787, 12.879], [1.916, 9.595, 5.203], [3.214, 1.992, 12.098], [0.292, 7.362, 5.078], [2.85, 8.385, 10.434], [9.232, 2.816, 11.448], [8.717, 0.44, 5.779], [3.476, 9.358, 5.653], [0.119, 4.393, 5.496], [10.071, 3.192, 6.49], [4.71, 1.853, 12.84], [9.642, 1.796, 5.778], [0.574, 0.648, 8.278], [2.568, 9.014, 11.92], [0.821, 9.584, 13.948], [1.745, 4.132, 11.373], [8.234, 5.179, 7.392], [8.472, 9.426, 12.123], [5.866, 0.78, 7.281], [6.706, 5.823, 22.426], [3.52, 1.611, 16.38], [4.957, 6.937, 22.135], [5.021, 4.131, 19.823], [6.704, 4.45, 23.898], [1.5, 4.129, 19.818], [1.458, 3.16, 23.526], [8.576, 8.023, 18.211], [3.207, 4.451, 23.897], [6.739, 8.344, 20.091], [8.457, 8.41, 23.522], [3.225, 1.639, 18.482], [1.459, 9.665, 21.939], [5.03, 2.798, 18.234], [8.502, 4.127, 19.868], [10.122, 1.066, 16.18], [3.205, 5.823, 22.423], [3.206, 9.7, 23.898], [10.207, 0.577, 22.422], [10.206, 4.453, 23.899], [3.207, 2.01, 23.953], [6.707, 7.26, 23.951], [1.471, 9.562, 19.795], [1.458, 4.414, 21.942], [10.279, 6.962, 18.5], [10.105, 5.558, 20.274], [6.837, 2.949, 19.928], [3.732, 9.572, 15.808], [4.942, 5.432, 18.294], [8.455, 4.415, 21.943], [8.457, 3.159, 23.525], [10.299, 8.308, 20.036], [10.207, 2.011, 23.95], [3.206, 7.259, 23.948], [4.957, 1.688, 22.135], [10.207, 7.262, 23.95], [4.861, 0.291, 18.415], [8.373, 0.297, 18.288], [4.916, 8.041, 18.266], [8.455, 9.664, 21.938], [10.171, 0.32, 20.215], [1.443, 0.546, 18.315], [3.009, 6.386, 16.562], [3.16, 0.341, 20.278], [8.456, 6.939, 22.134], [1.461, 5.678, 18.564], [6.787, 5.474, 20.268], [6.589, 1.418, 18.468], [3.153, 8.3, 20.076], [7.592, 4.698, 15.729], [10.064, 1.403, 18.084], [6.706, 0.574, 22.425], [10.239, 3.04, 19.501], [1.934, 3.298, 17.838], [10.206, 9.703, 23.891], [1.458, 8.41, 23.522], [4.956, 9.661, 21.941], [1.458, 1.691, 22.135], [8.495, 9.411, 19.818], [1.5, 4.92, 16.55], [4.958, 4.412, 21.94], [6.707, 2.01, 23.951], [6.707, 9.701, 23.897], [4.957, 8.407, 23.524], [1.51, 8.245, 18.103], [8.456, 1.69, 22.134], [3.206, 0.574, 22.426], [3.334, 6.827, 18.622], [1.456, 6.94, 22.133], [4.932, 9.381, 19.844], [10.206, 5.825, 22.426], [4.958, 3.158, 23.524], [3.492, 5.508, 12.797], [1.776, 7.21, 13.765], [1.976, 8.252, 15.86], [0.733, 5.755, 9.695], [5.077, 3.895, 15.912], [8.64, 5.309, 18.117], [9.916, 5.323, 13.932], [3.293, 5.535, 20.29], [5.168, 3.316, 13.264], [6.682, 0.335, 20.245], [1.531, 1.698, 14.559], [2.06, 4.336, 14.763], [3.206, 3.006, 20.045], [8.478, 0.392, 14.284], [6.73, 6.857, 18.53], [8.13, 1.623, 11.404], [10.113, 3.996, 16.249]]}, "structure_after_r2SCAN": {"cell_angstrom": [10.5, 10.5, 29.0], "elements": "O O Si O O O O O O Si Si Si Si O O Si O Si O O O Si Si O O Si O O Si O O O O Si O Si Si O O Si O O O O O O O O Si O O O Si O O O O Si Si Si Si O Si Si O O O O O Si O O Hf O O Hf O Hf Hf O O O Hf Hf O O Hf O Hf O Hf O O O Hf O Hf O O O O O Hf O O O O O O O O O O O O O O O O Hf O O Hf Hf O O O Hf O O Hf Hf O O O Hf O O Hf Hf O Hf Hf Hf Ba O Eu Ba Ba O Ba O O O Ba O O Ba Eu O O", "tags": "11001001010010001110111011101010100111100110100101100101011000010011101021212121212121112222221211111221222211121111211111121122221122221221212211111111111111111", "positions_angstrom": [[2.18, 2.095, 9.646], [4.335, 8.653, 9.655], [0.344, 5.976, 5.975], [9.718, 9.804, 5.163], [4.123, 3.676, 10.281], [4.152, 6.838, 7.661], [7.251, 0.693, 5.047], [6.386, 0.583, 15.862], [0.529, 8.757, 7.282], [6.832, 1.212, 10.539], [0.458, 9.596, 8.654], [3.5, 6.407, 6.234], [2.772, 2.969, 10.878], [6.832, 5.11, 6.525], [0.654, 3.058, 7.706], [5.507, 4.121, 6.393], [7.0, 10.473, 9.502], [9.23, 8.414, 11.121], [8.238, 5.614, 8.899], [6.113, 8.684, 7.667], [8.318, 6.954, 10.979], [5.514, 3.759, 9.509], [7.784, 5.517, 10.439], [4.323, 5.068, 5.778], [0.159, 7.779, 11.72], [1.363, 8.334, 12.773], [0.565, 6.281, 16.14], [5.189, 3.599, 7.901], [0.727, 2.073, 8.995], [5.562, 2.706, 5.521], [6.211, 5.103, 10.238], [8.28, 10.356, 7.251], [8.561, 2.52, 17.417], [6.818, 10.139, 7.934], [4.544, 0.043, 5.131], [4.833, 0.185, 15.444], [8.968, 3.869, 16.554], [5.586, 0.941, 11.488], [9.713, 9.007, 9.6], [5.759, 1.071, 5.684], [3.595, 9.379, 7.282], [2.736, 6.784, 10.46], [6.567, 2.569, 9.683], [9.48, 6.137, 6.904], [4.66, 0.738, 13.865], [8.721, 3.647, 7.255], [3.735, 7.748, 5.272], [1.782, 9.111, 9.432], [0.486, 8.895, 5.648], [10.106, 2.549, 10.037], [8.651, 4.357, 11.206], [1.92, 6.02, 6.452], [4.563, 8.34, 8.086], [10.018, 2.731, 12.816], [1.916, 9.595, 5.203], [3.246, 1.96, 12.049], [0.292, 7.362, 5.078], [2.879, 8.371, 10.383], [9.259, 2.779, 11.441], [8.717, 0.44, 5.779], [3.476, 9.358, 5.653], [0.119, 4.393, 5.496], [10.071, 3.192, 6.49], [4.796, 1.774, 12.656], [9.642, 1.796, 5.778], [0.574, 0.648, 8.278], [2.596, 8.98, 11.864], [0.907, 9.354, 13.913], [1.801, 4.143, 11.33], [8.234, 5.179, 7.392], [8.527, 9.381, 12.11], [5.866, 0.78, 7.281], [7.064, 5.453, 22.088], [3.791, 1.236, 16.159], [5.315, 6.566, 21.797], [5.362, 3.786, 19.515], [7.063, 4.08, 23.56], [1.865, 3.796, 19.511], [1.816, 2.789, 23.188], [8.97, 7.717, 17.863], [3.566, 4.08, 23.559], [7.086, 7.991, 19.709], [8.815, 8.039, 23.184], [3.574, 1.278, 18.226], [1.818, 9.294, 21.601], [5.366, 2.445, 17.96], [8.837, 3.789, 19.568], [10.456, 0.782, 16.027], [3.564, 5.453, 22.086], [3.564, 9.33, 23.56], [10.565, 0.206, 22.084], [10.565, 4.082, 23.561], [3.565, 1.639, 23.615], [7.065, 6.889, 23.613], [1.826, 9.191, 19.508], [1.816, 4.044, 21.604], [10.618, 6.614, 18.25], [10.458, 5.212, 19.961], [7.189, 2.598, 19.629], [4.162, 9.219, 15.425], [5.232, 5.073, 17.973], [8.813, 4.044, 21.605], [8.815, 2.789, 23.188], [10.627, 7.966, 19.753], [10.565, 1.641, 23.612], [3.564, 6.889, 23.611], [5.315, 1.318, 21.798], [10.565, 6.892, 23.612], [5.219, -0.049, 18.109], [8.69, -0.029, 17.995], [5.216, 7.714, 17.932], [8.813, 9.294, 21.6], [10.512, -0.035, 19.878], [1.804, 0.189, 18.047], [3.321, 6.105, 16.258], [3.526, -0.033, 19.957], [8.814, 6.569, 21.796], [1.808, 5.354, 18.267], [7.138, 5.117, 19.912], [6.932, 1.089, 18.203], [3.508, 7.938, 19.779], [7.904, 4.422, 15.496], [10.421, 1.052, 17.931], [7.064, 0.203, 22.088], [10.588, 2.71, 19.218], [2.282, 2.983, 17.543], [10.564, 9.332, 23.554], [1.816, 8.039, 23.184], [5.314, 9.291, 21.603], [1.816, 1.321, 21.797], [8.827, 9.053, 19.493], [1.826, 4.618, 16.283], [5.316, 4.042, 21.602], [7.066, 1.639, 23.614], [7.066, 9.33, 23.559], [5.315, 8.037, 23.186], [1.844, 7.892, 17.864], [8.815, 1.32, 21.796], [3.564, 0.204, 22.088], [3.667, 6.486, 18.327], [1.814, 6.569, 21.796], [5.28, 9.026, 19.522], [10.564, 5.454, 22.088], [5.316, 2.788, 23.186], [3.736, 5.438, 12.725], [1.877, 6.993, 13.522], [2.258, 8.039, 15.649], [0.735, 5.753, 9.734], [5.315, 3.585, 15.683], [9.048, 4.968, 17.828], [10.114, 5.232, 13.801], [3.638, 5.173, 19.968], [5.368, 3.211, 13.019], [7.027, -0.029, 19.935], [1.712, 1.502, 14.414], [2.497, 4.047, 14.543], [3.546, 2.657, 19.751], [8.636, 0.182, 14.4], [7.075, 6.502, 18.102], [8.133, 1.613, 11.407], [10.453, 3.692, 15.917]]}, "run_times": ["melt and quench of 2 cells with the learned potential PET-MAD, 64 runs (161 atoms): 1,944 to 5,264 s each on 4 vCPUs (AMD EPYC, Intel Xeon).", "r²SCAN relaxation in VASP, 128 runs (161 atoms): 1,142 to 6,429 s each on 16 vCPUs (AMD EPYC, Intel Xeon).", "HSE06 single point in VASP, 4 runs (161 atoms): 1,401 to 2,580 s each on 16 vCPUs (AMD EPYC)."]}